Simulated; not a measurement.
{"material": "Au(001) on Mo-ended Mo₃Si(001) (A15 structure)", "family": "metal films on silicides and a germanide", "design": {"metal": "Au(001)", "substrate": "Mo3Si(001):Mo"}, "interface": "Au(001) on Mo-ended Mo₃Si(001) (A15 structure)", "metal_structure": "fcc", "model": "A clean film on a clean face, at 0 K. It is strained to a common cell with at least six of its atoms to a layer, and never to a smaller one or a multiple of that, even where the two lattices match, so it usually meets the face at many different sites. The work of adhesion is the work to part them, or twice the metal's surface energy if that is less. The contact angle follows from it by the Young–Dupré equation.", "method": "r²SCAN+rVV10 with PAW at 450 eV, in the DFT code. The learned potential PET-MAD searched for the face's reconstruction and the film's placing, and DFT relaxed the lowest that it found, with the ceramic's lower half held and the film's outer layers rigid. There is no dipole correction. Each material's crystal and surface energy, and an insulator's band edges, were calculated once beforehand, and aren't among this design's timed runs.", "check_against_measurements": {"summary": "No measurement of wetting was found for these crystals, so the values are unchecked. On insulating oxides and halides, the same method's changes were 0.73 J/m² off, against 0.84 for predicting none.", "properties": {}}, "known_limit": "The work to part is the strained film's, while the metal's surface energy is the unstrained one. The contact angle, the cap on the work of adhesion and any interface energy therefore mix the two, and may be biased where the strain changes the film's area by over 5%, as it does in this cell. The size of that bias wasn't calculated.", "warnings": ["This face's ending names its highest atoms, or an ionic crystal's highest cation, which needn't make up its whole outer plane."], "caution": "Some of these results are doubtful; see the notes after them.", "work_of_adhesion_J_per_m2": 2.79, "work_to_part_J_per_m2": 3.36, "work_to_part_before_sides_relax_J_per_m2": 3.97, "work_to_part_by_PET_MAD_J_per_m2": 2.78, "given_back_as_sides_relax_J_per_m2": {"film": 0.52, "ceramic": 0.09}, "contact_angle_degrees": 0, "metal_surface_energy_J_per_m2": 1.39, "ceramic_surface_energy_mean_of_both_faces_J_per_m2": 3.13, "first_layer_above_highest_ceramic_atom_angstrom": 1.33, "first_layer_to_nearest_ceramic_atom": {"Au–Mo": {"least_angstrom": 2.69, "mean_angstrom": 2.79, "film_atoms": 13, "film_atoms_near_the_least": 13, "near_means_within_angstrom": 0.35}, "Au–Si": {"least_angstrom": 2.51, "mean_angstrom": 3.34, "film_atoms": 13, "film_atoms_near_the_least": 7, "near_means_within_angstrom": 0.35}}, "in_the_top_angstrom_of_a_cell_of_the_bare_face": "1 Mo and 1 Si", "area_angstrom2": 118.8, "film_principal_strains": [0.0426, 0.0426], "angle_as_laid_between_film_shortest_in_plane_bond_and_face_shortest_repeat_degrees": 29.7, "k_mesh": [3, 3, 1], "crystals": ["Mo₃Si is indexed in Pm-3n, with a = 4.874 Å, as DFT relaxed it. It started from the Crystallography Open Database's entry 1539541, which PET-MAD relaxed first."], "structure_relaxed_by_PET_MAD": {"cell_angstrom": [[4.874, 9.748, 0.0], [-9.748, 4.874, 0.0], [0.0, 0.0, 27.113]], "elements": ["Mo", "Mo", "Mo", "Mo", "Mo", "Mo", "Mo", "Mo", "Mo", "Mo", "Si", "Si", "Si", "Si", "Si", "Mo", "Mo", "Mo", "Mo", "Mo", "Mo", "Mo", "Mo", "Mo", "Mo", "Mo", "Mo", "Mo", "Mo", "Mo", "Si", "Si", "Si", "Si", "Si", "Mo", "Mo", "Mo", "Mo", "Mo", "Mo", "Mo", "Mo", "Mo", "Mo", "Mo", "Mo", "Mo", "Mo", "Mo", "Si", "Si", "Si", "Si", "Si", "Mo", "Mo", "Mo", "Mo", "Mo", "Mo", "Mo", "Mo", "Mo", "Mo", "Mo", "Mo", "Mo", "Mo", "Mo", "Si", "Si", "Si", "Si", "Si", "Mo", "Mo", "Mo", "Mo", "Mo", "Au", "Au", "Au", "Au", "Au", "Au", "Au", "Au", "Au", "Au", "Au", "Au", "Au", "Au", "Au", "Au", "Au", "Au", "Au", "Au", "Au", "Au", "Au", "Au", "Au", "Au", "Au", "Au", "Au", "Au", "Au", "Au", "Au", "Au", "Au", "Au", "Au", "Au", "Au", "Au", "Au", "Au", "Au", "Au", "Au", "Au", "Au", "Au", "Au", "Au", "Au", "Au"], "positions_angstrom": [[-3.638, 4.873, 5.65], [-3.638, 9.747, 5.65], [-8.512, 4.873, 5.65], [1.236, 4.873, 5.65], [1.236, 9.747, 5.65], [-1.237, 4.875, 5.65], [-1.237, 9.749, 5.65], [-6.111, 4.875, 5.65], [-6.111, 9.749, 5.65], [3.637, 9.749, 5.65], [-2.438, 7.311, 5.5], [-2.438, 12.185, 5.5], [-7.312, 7.311, 5.5], [2.436, 7.311, 5.5], [-2.438, 2.437, 5.5], [-4.874, 7.311, 6.526], [-4.874, 12.185, 6.526], [-0.0, 2.437, 6.526], [-0.0, 7.311, 6.526], [-4.874, 2.437, 6.526], [-2.437, 8.522, 7.917], [-2.437, 13.396, 7.917], [-7.311, 8.522, 7.917], [2.437, 8.522, 7.917], [-2.437, 3.648, 7.917], [-2.438, 6.1, 7.917], [-2.438, 10.974, 7.917], [-7.312, 6.1, 7.917], [2.437, 6.1, 7.917], [-2.438, 1.226, 7.917], [-4.874, 4.874, 7.918], [-4.874, 9.748, 7.918], [4.874, 9.748, 7.918], [-0.0, 4.874, 7.918], [-0.0, 9.748, 7.918], [-4.874, 7.311, 9.074], [-4.874, 12.185, 9.074], [-0.0, 2.437, 9.074], [-0.0, 7.311, 9.074], [-4.874, 2.437, 9.074], [-3.657, 4.877, 10.334], [-3.661, 9.744, 10.35], [-8.533, 4.869, 10.355], [1.214, 4.875, 10.323], [1.215, 9.748, 10.327], [-1.217, 4.877, 10.321], [-1.222, 9.748, 10.339], [-6.091, 4.872, 10.363], [-6.094, 9.746, 10.335], [3.654, 9.743, 10.326], [-2.43, 7.314, 10.359], [-2.434, 12.19, 10.365], [-7.308, 7.305, 10.352], [2.43, 7.315, 10.347], [-2.441, 2.439, 10.339], [-4.874, 7.305, 11.592], [-4.872, 12.185, 11.585], [-0.0, 2.437, 11.561], [-0.0, 7.313, 11.622], [-4.879, 2.437, 11.598], [-2.454, 8.528, 12.771], [-7.314, 3.659, 12.795], [-7.315, 8.544, 12.72], [2.454, 8.533, 12.753], [-2.422, 3.681, 12.709], [-2.438, 6.082, 12.763], [-2.448, 10.938, 12.752], [-7.309, 6.08, 12.777], [2.453, 6.089, 12.738], [2.431, 10.944, 12.724], [-4.829, 4.863, 12.795], [-4.9, 9.742, 12.802], [-0.052, 0.021, 12.766], [-0.003, 4.896, 12.735], [0.014, 9.727, 12.739], [-4.929, 7.337, 13.954], [-4.787, 12.156, 13.943], [0.006, 2.52, 13.937], [0.033, 7.298, 14.038], [-4.948, 2.338, 13.976], [3.598, 19.425, 15.106], [2.281, 12.263, 15.234], [-2.452, 12.151, 15.436], [2.181, 17.056, 15.447], [-0.817, 14.611, 15.179], [-3.876, 14.564, 15.075], [-6.972, 12.123, 15.482], [0.463, 19.517, 15.372], [-2.352, 17.095, 15.372], [-5.066, 16.562, 16.555], [1.525, 9.666, 15.177], [-3.465, 19.557, 15.077], [3.49, 14.681, 15.193], [1.33, 8.197, 17.626], [2.457, 12.333, 17.853], [-0.004, 10.875, 17.321], [3.797, 16.455, 17.565], [1.206, 14.901, 17.296], [-1.353, 13.356, 17.633], [-4.213, 11.728, 17.511], [2.283, 19.034, 17.632], [-0.186, 17.348, 17.207], [-2.782, 15.799, 17.705], [-5.741, 14.027, 17.284], [-1.72, 19.83, 17.439], [-4.45, 18.938, 17.602], [4.306, 18.456, 19.563], [0.557, 12.832, 19.563], [-2.068, 11.332, 19.563], [1.682, 16.956, 19.563], [-0.943, 15.456, 19.563], [-3.567, 13.957, 19.563], [-6.192, 12.457, 19.563], [0.182, 19.581, 19.563], [-2.443, 18.081, 19.563], [-5.067, 16.581, 19.563], [2.056, 10.208, 19.563], [-3.942, 20.706, 19.563], [3.181, 14.332, 19.563], [1.494, 8.145, 21.613], [2.619, 12.27, 21.613], [-0.006, 10.77, 21.613], [3.744, 16.394, 21.613], [1.119, 14.894, 21.613], [-1.505, 13.394, 21.613], [-4.13, 11.895, 21.613], [2.244, 19.018, 21.613], [-0.38, 17.519, 21.613], [-3.005, 16.019, 21.613], [-5.63, 14.519, 21.613], [-1.88, 20.143, 21.613], [-4.505, 18.643, 21.613]]}, "structure_relaxed_by_DFT": {"cell_angstrom": [[4.874, 9.748, 0.0], [-9.748, 4.874, 0.0], [0.0, 0.0, 27.113]], "elements": ["Mo", "Mo", "Mo", "Mo", "Mo", "Mo", "Mo", "Mo", "Mo", "Mo", "Si", "Si", "Si", "Si", "Si", "Mo", "Mo", "Mo", "Mo", "Mo", "Mo", "Mo", "Mo", "Mo", "Mo", "Mo", "Mo", "Mo", "Mo", "Mo", "Si", "Si", "Si", "Si", "Si", "Mo", "Mo", "Mo", "Mo", "Mo", "Mo", "Mo", "Mo", "Mo", "Mo", "Mo", "Mo", "Mo", "Mo", "Mo", "Si", "Si", "Si", "Si", "Si", "Mo", "Mo", "Mo", "Mo", "Mo", "Mo", "Mo", "Mo", "Mo", "Mo", "Mo", "Mo", "Mo", "Mo", "Mo", "Si", "Si", "Si", "Si", "Si", "Mo", "Mo", "Mo", "Mo", "Mo", "Au", "Au", "Au", "Au", "Au", "Au", "Au", "Au", "Au", "Au", "Au", "Au", "Au", "Au", "Au", "Au", "Au", "Au", "Au", "Au", "Au", "Au", "Au", "Au", "Au", "Au", "Au", "Au", "Au", "Au", "Au", "Au", "Au", "Au", "Au", "Au", "Au", "Au", "Au", "Au", "Au", "Au", "Au", "Au", "Au", "Au", "Au", "Au", "Au", "Au", "Au", "Au"], "positions_angstrom": [[-3.638, 4.873, 5.65], [-3.638, 9.747, 5.65], [-8.512, 4.873, 5.65], [1.236, 4.873, 5.65], [1.236, 9.747, 5.65], [-1.237, 4.875, 5.65], [-1.237, 9.749, 5.65], [-6.111, 4.875, 5.65], [-6.111, 9.749, 5.65], [3.637, 9.749, 5.65], [-2.438, 7.311, 5.5], [-2.438, 12.185, 5.5], [-7.312, 7.311, 5.5], [2.436, 7.311, 5.5], [-2.438, 2.437, 5.5], [-4.874, 7.311, 6.526], [-4.874, 12.185, 6.526], [-0.0, 2.437, 6.526], [-0.0, 7.311, 6.526], [-4.874, 2.437, 6.526], [-2.437, 8.522, 7.917], [-2.437, 13.396, 7.917], [-7.311, 8.522, 7.917], [2.437, 8.522, 7.917], [-2.437, 3.648, 7.917], [-2.438, 6.1, 7.917], [-2.438, 10.974, 7.917], [-7.312, 6.1, 7.917], [2.437, 6.1, 7.917], [-2.438, 1.226, 7.917], [-4.874, 4.874, 7.918], [-4.874, 9.748, 7.918], [4.874, 9.748, 7.918], [-0.0, 4.874, 7.918], [-0.0, 9.748, 7.918], [-4.874, 7.311, 9.074], [-4.874, 12.185, 9.074], [0.0, 2.437, 9.074], [0.0, 7.311, 9.074], [-4.874, 2.437, 9.074], [-3.662, 4.881, 10.346], [-3.665, 9.748, 10.358], [-8.533, 4.878, 10.362], [1.213, 4.88, 10.33], [1.212, 9.749, 10.338], [-1.218, 4.878, 10.334], [-1.222, 9.745, 10.35], [-6.09, 4.871, 10.37], [-6.088, 9.748, 10.337], [3.655, 9.745, 10.332], [-2.428, 7.311, 10.345], [-2.439, 12.188, 10.337], [-7.308, 7.306, 10.328], [2.424, 7.316, 10.33], [-2.445, 2.44, 10.325], [-4.871, 7.31, 11.566], [-4.874, 12.188, 11.565], [0.0, 2.442, 11.542], [-0.007, 7.315, 11.616], [-4.89, 2.439, 11.576], [-2.47, 8.526, 12.746], [-7.322, 3.653, 12.742], [-7.302, 8.534, 12.68], [2.46, 8.527, 12.733], [-2.423, 3.679, 12.686], [-2.444, 6.093, 12.761], [-2.461, 10.964, 12.717], [-7.305, 6.101, 12.744], [2.46, 6.093, 12.699], [2.421, 10.956, 12.686], [-4.825, 4.864, 12.827], [-4.912, 9.756, 12.85], [-0.064, 0.034, 12.78], [-0.01, 4.89, 12.759], [0.004, 9.73, 12.772], [-4.908, 7.34, 13.923], [-4.838, 12.197, 13.915], [0.014, 2.512, 13.903], [-0.002, 7.297, 13.997], [-4.903, 2.389, 13.924], [3.586, 19.469, 15.058], [2.343, 12.218, 15.186], [-2.456, 12.17, 15.373], [2.201, 17.084, 15.448], [-0.829, 14.657, 15.181], [-3.809, 14.574, 15.026], [-7.094, 12.064, 15.405], [0.544, 19.545, 15.356], [-2.324, 17.14, 15.355], [-5.047, 16.474, 16.535], [1.509, 9.663, 15.146], [-3.524, 19.51, 14.993], [3.44, 14.679, 15.22], [1.392, 8.185, 17.584], [2.493, 12.331, 17.767], [0.046, 10.817, 17.281], [3.85, 16.426, 17.503], [1.199, 14.9, 17.217], [-1.293, 13.292, 17.543], [-4.129, 11.724, 17.496], [2.33, 18.999, 17.56], [-0.18, 17.372, 17.2], [-2.731, 15.735, 17.582], [-5.716, 13.887, 17.004], [-1.688, 19.821, 17.301], [-4.438, 18.893, 17.498], [4.342, 18.441, 19.434], [0.593, 12.817, 19.434], [-2.031, 11.317, 19.434], [1.718, 16.941, 19.434], [-0.907, 15.442, 19.434], [-3.531, 13.942, 19.434], [-6.156, 12.442, 19.434], [0.218, 19.566, 19.434], [-2.406, 18.066, 19.434], [-5.031, 16.566, 19.434], [2.093, 10.192, 19.434], [-3.906, 20.691, 19.434], [3.218, 14.317, 19.434], [1.53, 8.13, 21.484], [2.655, 12.255, 21.484], [0.031, 10.755, 21.484], [3.78, 16.379, 21.484], [1.156, 14.879, 21.484], [-1.469, 13.379, 21.484], [-4.094, 11.88, 21.484], [2.28, 19.003, 21.484], [-0.344, 17.504, 21.484], [-2.969, 16.004, 21.484], [-5.593, 14.504, 21.484], [-1.844, 20.128, 21.484], [-4.468, 18.628, 21.484]]}, "work_of_adhesion_is_capped": "The calculated work to part is larger than the metal's own work of cohesion, so the work of adhesion is the latter. The work to part is the interface's, and a margin of under about 0.1 J/m² doesn't settle which would break first.", "notes_on_the_results": {"warnings": ["The first layer's atoms have moved sideways against one another by 0.9 Å in rms, so that layer has turned or rearranged under the rest of the film, and the results are for that structure. In PET-MAD this placing takes 2.78 J/m² to part, against a median of 2.76 for all 16."]}, "run_times": ["search of a film's placings with PET-MAD (132 atoms): 182 s on 16 vCPUs (AMD EPYC).", "r²SCAN+rVV10 relaxation of a slab, 6 runs (52 to 132 atoms): 85 to 1,513 s each on 16 vCPUs (AMD EPYC, Intel Xeon)."]}